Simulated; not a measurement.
{"formula": "BaAu3Sn4", "space_group": "P4/mmm", "property": "optical response and colour of a metal", "method": {"name": "r²SCAN", "program": "dft", "known_error": "In our tests on 21 metals, its reflectance near 633 nm missed the measured one by 4 percentage points in the median, but by 19 to 28 in copper, TiN and AuAl₂, and in an earlier test by 38 in VN."}, "notes": ["The spectrum is that of independent particles, without local fields or spin–orbit coupling. The free electrons' damping isn't calculated, but taken as 0.1 eV. The transitions between bands are smeared by 0.1 eV, and their lifetimes, which would smooth peaks and dips, are left out.", "A reflectance is a flat surface's at normal incidence, and the colour is that of its mirror reflection in daylight. They and ε are means over polarisations. The film is free-standing and has that mean ε, and the sunlight is AM1.5G. The sphere is far smaller than the wavelength, and a value for a range is a mean over photon energy.", "r²SCAN puts the filled d bands of Au too high, so any transitions from them begin too low, in a true metal by some tenths of an eV.", "The lowest plasmon is taken as the first energy at which ε₁ rises through zero with an ε₂ under 2, or under 5 if that zero is sharp. The strongest peak of energy loss can lie far higher. Over 8 eV ε₁ often grazes zero, so the plasmon can be many eV wide, and another zero could have counted. Its energy hasn't been tested against measurement."], "structure": {"cell": {"a": 4.839, "c": 8.812}, "sites": [["Ba", "1a", 0, 0, 0], ["Au", "1b", 0, 0, 0.5], ["Au", "2h", 0.5, 0.5, 0.1559], ["Sn", "4i", 0, 0.5, 0.3205]], "relaxed_in": "r²SCAN", "starting_structure": "a calculated one from the Alexandria database"}, "values": {"unscreened_plasma_energy_of_free_electrons_eV": 4.91, "least_unscreened_plasma_energy_over_polarisations_eV": 2.48, "polarisation_of_plasmon_and_onset": "across c", "lowest_plasmon_eV": 11.62, "interband_onset_eV": null, "reflectance_percent": {"450 nm": 57, "550 nm": 59, "633 nm": 63, "650 nm": 63}, "permittivity_at_633_nm": {"ε1": -6.4, "ε2": 19}, "interband_ε2": {"0.5 eV": 62, "0.75 eV": 37, "1 eV": 32, "1.25 eV": 27, "1.5 eV": 22, "2 eV": 19, "3 eV": 14, "5 eV": 4.7}, "plasmonic_quality_−ε1/ε2_at_633_nm": 0.33, "colour_CIELAB": {"L*": 81, "a*": 2, "b*": 2, "C*": 3}, "sunlight_absorbed_by_an_opaque_piece_percent": 33, "daylight_through_a_10_nm_film_percent": 25, "width_of_hyperbolic_range_eV": 0.0, "absorption_of_a_small_sphere_in_water_um2_per_um3": {"400 to 700 nm": 16, "700 to 1350 nm": 4.0}, "mean_interband_ε2_from_800_to_2500_nm": 33}, "ground_state": {"method": "r²SCAN", "program": "dft", "energy_above_hull_meV_per_atom": 37, "magnetic_order": "none"}, "notes_on_the_results": {"notes": ["The free electrons' plasma energy is 4.91 eV (5.8 across c and 2.5 along c). The plasmon is given for light polarised across c, where the crystal conducts best. With the transitions between bands, the lowest plasmon lies at 11.62 eV, where that polarisation's ε₁ rises through zero and ε₂, with the free electrons' part, is 0.83.", "For light polarised across c, the ε₂ of the transitions between bands is already over 1 at 0.3 eV, the lowest energy that is looked at, so no onset is given. A clear window, in which it stays under 1 just above the plasmon, is looked for only where the plasmon lies under 5 eV.", "At 633 nm, depending on the polarisation, it reflects 64% across c and 59% along c, a contrast of 5 points.", "The absorption of a small sphere of it in water has no strong, clear peak between 0.5 and 5 eV, but rises to 108 μm² per μm³ by 5 eV. The sphere's plasmon needs ε₁ near −3.5 and a small ε₂.", "From 0.41 eV to 1.94 eV, ε₁ is negative for one polarisation and positive for another. But to count as hyperbolic it has to be larger in size than ε₂ in both, and no such range is 0.05 eV wide. Within that stretch it comes nearest at 0.67 eV, where ε is −100 + 53i across c and 22 + 38i along c."]}, "run_times": {"this_property": ["r²SCAN single point with independent-particle optics (8 atoms, 294 k-points, 147-point k-mesh for the optics, 125 bands, k·p interpolation between the k-points): 72 s on 4 vCPUs (AMD EPYC)."]}}